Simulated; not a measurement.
{"formula": "Hf3Rh4Zn", "space_group": "P4/mmm", "property": "electric field gradients and quadrupole couplings", "method": {"name": "r²SCAN", "program": "dft", "known_error": "In our tests on 74 crystals, 83 quadrupole couplings of various elements lay typically 10% from the measured ones, and within 25% four times in five, though small ones can be far off."}, "notes": ["The gradients are for atoms at rest. Vzz is the tensor's principal value of largest size. A coupling is the size of eQVzz/h, for the isotope's tabulated quadrupole moment Q (Stone, IAEA, INDC(NDS)-0833, 2021). A site's number counts its element's sites in the structure's order.", "Spin–orbit coupling is left out, which can move the gradients at and beside Hf. In our tests it moved some heavy elements' by next to nothing, and Bi's in Bi₂Se₃ by over half."], "caution": "Some of these results are doubtful; see the notes after them.", "values": {"sites": {"Hf1": {"Vzz_1e21_V_per_m2": 2.24, "asymmetry": 0.0, "isotope": "177Hf", "quadrupole_coupling_size_MHz": 182, "highest_NQR_line_MHz": 39.1}, "Hf2": {"Vzz_1e21_V_per_m2": -3.83, "asymmetry": 0.0, "isotope": "177Hf", "quadrupole_coupling_size_MHz": 312, "highest_NQR_line_MHz": 66.8}, "Hf3": {"Vzz_1e21_V_per_m2": 7.97, "asymmetry": 0.0, "isotope": "177Hf", "quadrupole_coupling_size_MHz": 650, "highest_NQR_line_MHz": 139}, "Rh": {"Vzz_1e21_V_per_m2": 4.03, "asymmetry": 0.15}, "Zn": {"Vzz_1e21_V_per_m2": 0.49, "asymmetry": 0.0, "Vzz_axis": "along c", "isotope": "67Zn", "quadrupole_coupling_size_MHz": 1.43, "highest_NQR_line_MHz": 0.43}}}, "structure": {"cell": {"a": 4.568, "c": 6.234}, "sites": [["Hf", "1a", 0, 0, 0], ["Hf", "1b", 0, 0, 0.5], ["Hf", "1c", 0.5, 0.5, 0], ["Rh", "4i", 0, 0.5, 0.2492], ["Zn", "1d", 0.5, 0.5, 0.5]], "relaxed_in": "r²SCAN", "starting_structure": "a calculated one from the Alexandria database"}, "ground_state": {"method": "r²SCAN", "program": "dft", "energy_above_hull_meV_per_atom": 58, "magnetic_order": "none"}, "notes_on_the_results": {"notes": ["At Hf1, Hf2, Hf3 and Rh, a coarser mesh of k-points may change the gradient by up to a quarter, or by 0.04 × 10²¹ V/m² where it is small."]}, "run_times": {"this_property": ["r²SCAN single point with electric field gradients (8 atoms, 2,916 k-points): 24 s on 16 vCPUs (AMD EPYC).", "r²SCAN single point with electric field gradients (8 atoms, 1,372 k-points): 40 s on 4 vCPUs (AMD EPYC).", "Together these used 9.1 vCPU-minutes."]}}